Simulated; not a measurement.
{"formula": "Ca3PI3", "space_group": "I4_132", "property": "relaxed structure and formation energy", "method": {"name": "r²SCAN+rVV10", "program": "our DFT code"}, "notes": ["A learned potential took the relaxation's first steps, and DFT finished it. No distortion of lower symmetry was looked for, except any that an order of spins or orbitals brings, so the crystal may be unstable against one.", "The values with spin–orbit coupling rest on a further run, with no atom moved. All the others leave it out. In our tests on six compounds, our DFT code and VASP differed by 0.01 eV per atom on average in the coupling's effect on the formation energy.", "The hull is built from a list of measured and predicted phases of these elements, in the same method. Most of those were relaxed by a learned potential and then loosely by DFT, which in a few left the potential's cell as it was.", "The formation energy is relative to fcc Ca, black P (measured enthalpies usually start from red P or else from white P, which lies higher) and solid I₂.", "The gap in r²SCAN+rVV10 is typically 20 to 30% too narrow, by our tests."], "structure": {"cell": {"a": 12.262}, "sites": [["Ca", "24g", 0.125, 0.1083, 0.3583], ["P", "8a", 0.125, 0.125, 0.125], ["I", "24h", 0.125, 0.3803, 0.8697]], "relaxed_in": "r²SCAN+rVV10", "before_relaxation": {"source": "a measured one from the Crystallography Open Database", "space_group": "I4_132", "cell": {"a": 12.315}, "sites": [["Ca", "24g", 0.125, 0.108, 0.358], ["P", "8a", 0.125, 0.125, 0.125], ["I", "24h", 0.125, 0.384, 0.866]]}}, "values": {"formation_energy_eV_per_atom": -1.758, "energy_above_hull_meV_per_atom": 0, "cohesive_energy_eV_per_atom": 3.84, "band_gap_eV": 2.38, "gap_is_direct": true, "least_direct_gap_eV": 2.38, "density_g_per_cm3": 3.83, "volume_Å3_per_atom": 32.92, "magnetic_order": "none", "formation_energy_with_spin_orbit_eV_per_atom": -1.745, "band_gap_with_spin_orbit_eV": 2.32, "least_direct_gap_with_spin_orbit_eV": 2.32, "dimensions_of_bonding": 3, "is_polar": false, "nearest_neighbours_Å": {"Ca–P": 2.87, "Ca–I": 3.15}, "neighbours": {"Ca": "2 P at 2.87 Å and 4 I (2 at 3.15 and 2 at 3.28 Å) [CaP₂I₄ octahedron, angles 81 to 98°]", "P": "6 Ca at 2.87 Å", "I": "4 Ca (2 at 3.15 and 2 at 3.28 Å)"}, "shortest_distances_of_other_pairs_Å": {"Ca–Ca": 3.75}, "lowest_mixture_of_other_formulas": [{"formula": "Ca4PI5", "space_group": "C2/m", "share_of_atoms": 0.714, "formation_energy_eV_per_atom": -1.775, "structure_is_from": "Alexandria"}, {"formula": "Ca2PI", "space_group": "R-3m", "share_of_atoms": 0.286, "formation_energy_eV_per_atom": -1.647, "structure_is_from": "the Materials Project"}], "energy_above_that_mixture_meV_per_atom": -19}, "measured": ["Measured at an unlisted temperature: a = 12.315 Å (Bulletin de la Societe Francaise de Mineralogie et de Cristallographie 97, 6, 1974; COD 1521110). The relaxed volume is 1.3% smaller. In the measured cell, the relaxed fractional coordinates put every atom within 0.07 Å of its measured place.", "Measured: volume 33.35 Å³/atom (diffraction)."], "notes_on_the_results": {"notes": ["Through its 2 P and 4 I, Ca shares edges with 9 Ca, and corners with 4 Ca (Ca–P/I–Ca 172 to 174°).", "Learned potentials relaxed some other structures of this formula and put them higher, and DFT didn't calculate them. The nearest is in space group Pm-3m, and is estimated to lie about 125 meV per atom higher.", "The relaxed crystal is itself among the listed phases, one from the Materials Project, and the Materials Project or the COD lists a sample in its space group.", "No moments survive from a start with parallel spins.", "The band gap is direct, at Γ."], "on_the_method": {"known_error": "On compounds with a large volume per atom in our tests, it missed measured formation enthalpies by 0.06 eV per atom and volumes by 1.7% on average. Its competing phases and elements may have used any of our builds. Put on one zero, their energies agreed within 0.13 meV per atom in nine of ten, but about one magnetic run in fifty ended in another state."}}, "run_times": {"relaxation_and_ground_state": ["Our DFT code, r²SCAN+rVV10 single point, 2 runs (28 atoms): 16 s (4×4×4 k-mesh) and 17 s (3×3×3 k-mesh, spin-polarised) on 16 vCPUs (AMD EPYC).", "Our DFT code, r²SCAN+rVV10 single point (28 atoms, 2×2×2 k-mesh): 12 s on 4 vCPUs (AMD EPYC).", "Our DFT code, r²SCAN+rVV10 relaxation (28 atoms, 3×3×3 k-mesh, 4 steps): 26 s on 16 vCPUs (AMD EPYC).", "Our DFT code, r²SCAN+rVV10 single point with band energies, 2 runs (28 atoms, 3×3×3 k-mesh): 11 s (bands at 2 k-points) and 16 s (bands at 8 k-points) on 16 vCPUs (AMD EPYC).", "Our DFT code, r²SCAN+rVV10+SOC single point with band energies (28 atoms, 2×2×2 k-mesh, bands at 4 k-points): 28 s on 16 vCPUs (AMD EPYC).", "Together these used 31 vCPU-minutes."]}}